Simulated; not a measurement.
{"formula": "VMoPd4", "space_group": "P4/mmm", "property": "electric field gradients and quadrupole couplings", "method": {"name": "r²SCAN", "program": "our DFT code", "known_error": "In our tests on 74 crystals, none a known magnet or with a U, 83 quadrupole couplings lay typically 10% from the measured ones, but small ones can be far off, and in four salts with nearly degenerate d orbitals Fe's Mössbauer splittings were mostly 1.6 to 3 times too large."}, "notes": ["The gradients are for atoms at rest. Vzz is the tensor's principal value of largest size. A coupling is the size of eQVzz/h, for the isotope's tabulated quadrupole moment Q (Stone, IAEA, INDC(NDS)-0833, 2021). A site's number counts its element's sites in the structure's order.", "The gradients are those of the magnetic state, whose order, uneven filling of the orbitals or slight distortion can give a site a gradient or an asymmetry that the structure's symmetry forbids. Where it makes a site's atoms differ, the largest is given. An NQR line leaves out the hyperfine field of that order, which would split it.", "The remaining notes are on the crystal's structure and ground state.", "r²SCAN can give a metal moments that are too large, or that the real one lacks, and can choose the wrong order."], "caution": "Some of these results are doubtful; see the notes after them.", "structure": {"cell": {"a": 2.75, "c": 11.709}, "sites": [["V", "1a", 0, 0, 0], ["Mo", "1d", 0.5, 0.5, 0.5], ["Pd", "2g", 0, 0, 0.3348], ["Pd", "2h", 0.5, 0.5, 0.1572]], "relaxed_in": "r²SCAN", "starting_structure": "a calculated one from the Alexandria database"}, "values": {"sites": {"V": {"Vzz_1e21_V_per_m2": 3.01, "asymmetry": 0.08, "Vzz_axis": "at right angles to c (towards a neighbouring V)", "isotope": "51V", "quadrupole_coupling_size_MHz": 3.78, "highest_NQR_line_MHz": 0.81}, "Mo": {"Vzz_1e21_V_per_m2": null}, "Pd1": {"Vzz_1e21_V_per_m2": 1.59, "asymmetry": 0.1, "isotope": "105Pd", "quadrupole_coupling_size_MHz": 25.4, "highest_NQR_line_MHz": 7.6}, "Pd2": {"Vzz_1e21_V_per_m2": 4.68, "asymmetry": 0.35, "isotope": "105Pd", "quadrupole_coupling_size_MHz": 74.7, "highest_NQR_line_MHz": 21.9}}}, "ground_state": {"method": "r²SCAN", "program": "our DFT code", "energy_above_hull_meV_per_atom": 23, "magnetic_order": "antiferromagnetic"}, "notes_on_the_results": {"notes": ["In 10²¹ V/m², Vzz comes out as +0.24 (asymmetry 0.53) at Mo. That isn't given as a value, since it changes much with the k-points.", "By Löwdin's projections, V's d orbitals hold 3.78 electrons, and dxy + dx²−y² − (dxz + dyz)/2 − dz² is +0.13, with z along the axis of Vzz. These counts move charge from anions to cations, so they compare only between sites with like neighbours, and to about 0.03 electron. A positive imbalance makes Vzz more positive, but uneven p orbitals, which aren't counted, often outweigh it.", "The gradient at Pd1 and Pd2 is what is left of large parts that cancel. In our repeats of gradients over 0.3 × 10²¹ V/m² that passed our other checks, our DFT code's and VASP's sizes differed by over a quarter at 3 of 36 sites of Pd and 12 of 55 of Pt.", "At Pd1 and Pd2, a coarser mesh of k-points may change the gradient by up to a quarter, or by 0.04 × 10²¹ V/m² where it is small.", "The remaining notes are on the crystal's structure and ground state.", "In its magnetic order, a distortion strains the crystal by up to 0.3%, which is averaged out in the structure that is given."]}, "run_times": {"this_property": ["Our DFT code, r²SCAN single point with electric field gradients, 2 runs (12 atoms, spin-polarised): 56 s (486 k-points) and 97 s (1,024 k-points) on 16 vCPUs (AMD EPYC).", "Our DFT code, r²SCAN single point (12 atoms, 800 k-points, spin-polarised): 70 s on 16 vCPUs (AMD EPYC).", "Together these used 59 vCPU-minutes."]}}